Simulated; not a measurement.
{"formula": "Ge3Si13", "space_group": "P1", "property": "point defect", "of": {"defect": "Ge vacancy", "site": ["Ge", "1a", 0.5001, 0.8155, 0.062]}, "method": {"name": "r²SCAN supercell at one k-point, searched from several starting structures in PBEsol, corrected for its size, and set against HSE06's band edges", "program": "VASP 6.6.1, with our DFT code for the band edges and the permittivity, and pydefect 0.10.1 for the correction"}, "caution": "Some of these results are doubtful; see the notes after them.", "structure": {"cell": {"a": 6.714, "b": 10.254, "c": 10.255, "alpha": 81.78, "beta": 70.9, "gamma": 83.74}, "sites": [["Ge", "1a", 0, 0, 0], ["Ge", "1a", 0.0008, 0.3736, 0.8759], ["Ge", "1a", 0.3724, 0.6059, 0.046], ["Ge", "1a", 0.5001, 0.8155, 0.062], ["Ge", "1a", 0.8728, 0.6735, 0.3581], ["Ge", "1a", 0.8739, 0.5506, 0.7305], ["Si", "1a", 0.0004, 0.2499, 0.2506], ["Si", "1a", -0.0003, 0.8787, 0.3754], ["Si", "1a", 0.0002, 0.755, 0.7478], ["Si", "1a", 0.0025, 0.498, 0.4966], ["Si", "1a", 0.3723, 0.8614, 0.2995], ["Si", "1a", 0.3725, 0.7369, 0.6708], ["Si", "1a", 0.3736, 0.1109, 0.5464], ["Si", "1a", 0.3746, 0.2329, 0.1717], ["Si", "1a", 0.3747, 0.4839, 0.4215], ["Si", "1a", 0.378, 0.9884, 0.9176], ["Si", "1a", 0.3794, 0.3597, 0.7941], ["Si", "1a", 0.4931, 0.6882, 0.4384], ["Si", "1a", 0.4962, 0.5636, 0.8082], ["Si", "1a", 0.499, 0.0631, 0.3134], ["Si", "1a", 0.5004, 0.1896, 0.9363], ["Si", "1a", 0.5008, 0.3127, 0.5613], ["Si", "1a", 0.5001, 0.4338, 0.1894], ["Si", "1a", 0.5002, 0.9393, 0.6854], ["Si", "1a", 0.8718, 0.1713, 0.857], ["Si", "1a", 0.8725, 0.0487, 0.2369], ["Si", "1a", 0.8722, 0.4203, 0.1126], ["Si", "1a", 0.8748, 0.2968, 0.4835], ["Si", "1a", 0.8739, 0.9249, 0.6084], ["Si", "1a", 0.8776, 0.7947, 0.982], ["Si", "1a", 0.9948, 0.6234, 0.1228], ["Si", "1a", 0.9994, 0.1264, 0.6239]], "relaxed_in": "r²SCAN", "starting_structure": "a calculated one from the Open Quantum Materials Database"}, "values": {"host_band_gap_eV": 1.1, "stable_charges": [0, -1], "further_charges_may_be_stable": true, "transition_levels": [{"charges": "0/-1", "above_valence_band_eV": 0.74, "below_conduction_band_eV": 0.36}], "formation_energy_with_fermi_level_at_valence_band_top_eV": {"0": 3.68, "-1": 4.41, "-2": 5.52, "-3": 7.09}, "formation_energy_with_fermi_level_in_mid_gap_eV": 3.68, "growth_for_these_energies": {"favours_the_defect": "most", "chemical_potentials_from_elements_at_0_K_eV": {"Ge": 0.0}, "in_equilibrium_with": ["elemental Ge"]}}, "ground_state": {"method": "r²SCAN", "program": "our DFT code", "energy_above_hull_meV_per_atom": 5, "magnetic_order": "none"}, "notes_on_the_results": {"notes": ["Charges from +2 to −4 were calculated, in a supercell of 64 atoms whose images lie 10.3 Å apart. There, at one mean-value k-point, away from Γ, VASP relaxed 26 defect structures with PBEsol, and then, with r²SCAN, the best at each charge that the defect held. A relaxation stops, often at its first step in the second functional, once it is predicted to gain under 4 meV more in the first or 8 meV in the second, and that gain is counted. One that runs out of steps may have up to 50 meV left. The size correction (after Kumagai and Oba) uses a static permittivity of 12.2. Of three sites it is on the one that is lowest at a charge of 0, by 0.08 and 0.13 eV in PBEsol. Its other charges were started only there, and on another site its levels may differ. Of the six sites that Ge has, only three were calculated.", "Aligned by the mean electrostatic potential, HSE06's valence-band top lies 0.24 eV below r²SCAN's, and its conduction-band bottom 0.10 eV above r²SCAN's, whose gap is 0.76 eV with the supercell's settings. Unless it is said below, a deep level stays put while those edges move, so its depth changes by that edge's shift.", "No positive state was found to be stable in the gap (though the crossing (+2/0) lies only 0.08 eV inside the valence band).", "At a charge of 0, its 3 nearest Si (at first 2.40 Å away) move by 0.2 to 0.4 Å inwards, and its nearest Ge (at first 2.45 Å away) moves about 0.25 Å inwards. At a charge of −1, with three unpaired electrons and 59% of the atoms' spin on one Ge and three Si, its 3 nearest Si (at first 2.40 Å away) move by 0.1 to 0.3 Å inwards, and its nearest Ge (at first 2.45 Å away) moves about 0.2 Å inwards.", "These energies put the crystal 5 meV per atom above its competing phases of other formulas, which is within the functional's error, so it is taken as level with them, which narrows the chemical potentials' range or fixes them.", "The spin isn't settled, since with one unpaired electron the charge of −1 lies only about 0.04 eV higher than with three.", "A separate search, for the crystal's doping limits, found this defect lower, with a formation energy at the valence-band top of 3.52 eV at a charge of +1, though perhaps on another site. So a stable charge or a level may be missing or wrong here.", "These numbers aren't settled, and are only for information. With the Fermi level at the valence-band top, the formation energy came out at 3.84 eV at a charge of +2 and 3.90 eV at +1.", "With the Fermi level at the valence-band top, the formation energy is 9.17 eV at a charge of −4. By these runs that charge is never stable, and in a larger cell the defect may not keep it.", "At a charge of −3, where it isn't stable, the last carriers may be the band's own, which only so small a cell holds near the defect. The size correction reaches 1.6 eV, so the energy at a charge of −3 is less sure. Each charge's spin was chosen at a k-point that splits degenerate levels, and in PBEsol unless another came close there, so a higher one may be the true one.", "The remaining notes are on the crystal's structure and ground state.", "At its size, the gap in r²SCAN is typically 20 to 40% too narrow, by our tests, and can be under half the real one."], "on_the_method": {"known_error": "This sort of defect wasn't checked systematically, but donors' levels deeper than 0.1 eV were 0.4 eV from measured ones on average, and anion vacancies' 0.6 eV; formation energies were 0.5 eV off for Schottky and Frenkel pairs, nearly all in halides, and a like calculation of neutral oxygen vacancies was 0.8 eV off."}}, "run_times": {"this_property": ["Our DFT code, r²SCAN single point (32 atoms, 18 k-points): 2.0 min on 4 vCPUs (AMD EPYC 7R43).", "Our DFT code, HSE06 single point with band energies (32 atoms, 18 k-points, bands at 7 k-points): 9.7 min on 32 vCPUs (AMD EPYC).", "Our DFT code, r²SCAN single point with band energies (32 atoms, 40 k-points, bands at 4 k-points): 44 s on 4 vCPUs (AMD EPYC 9R45).", "Our DFT code, r²SCAN DFPT Γ-point phonons, permittivity and Born charges with their ground state (32 atoms, 40 k-points, 105-point k-mesh for the density and further k-points of its own for the field's response): 8.2 min on 16 vCPUs (AMD EPYC).", "pydefect, finite-size charge corrections, 28 runs: 2 to 3 s each on 4 vCPUs, summing to 58 s.", "Its runs, timed or not, include those on the perfect crystal, and any on an element, but not those behind its hull of competing phases."]}}